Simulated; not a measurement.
{"formula": "ZrMnRu2", "space_group": "P4/mmm", "property": "plasma frequency and Fermi velocity", "method": {"name": "r²SCAN", "program": "The DFT code and BoltzTraP2 26.3.1", "known_error": "In our tests on 28 metals, its plasma frequencies missed the measured ones by 13% in the median and were mostly too high, most of all in the magnets Fe and FeSn, at 1.7 and 2.6 times the measured."}, "notes": ["BoltzTraP2 interpolated the bands from 305 irreducible k-points. The sums over the Fermi surface are at 300 K, without spin–orbit coupling. The plasma frequency is Drude's, unscreened. All electrons are taken to have one mean free path λ, which isn't calculated. Correlations that make electrons heavier are left out.", "These are the figures of the magnetic order that is given, and can change much with that order.", "The remaining notes are on the crystal's structure and ground state.", "r²SCAN can give a metal moments that are too large, or that the real one lacks, and can choose the wrong order."], "values": {"plasma_frequency_eV": 4.92, "rms_fermi_velocity_1e5_m_per_s": 5.52, "resistivity_times_mean_free_path_1e-16_ohm_m2": 12.6, "lowest_plasma_frequency_eV": 4.76, "highest_plasma_frequency_eV": 5.23, "resistivity_times_mean_free_path_along_best_axis_1e-16_ohm_m2": 11.4, "resistivity_times_mean_free_path_along_worst_axis_1e-16_ohm_m2": 13.2, "spin_polarisation_of_current_percent": -4}, "structure": {"cell": {"a": 4.392, "c": 3.204}, "sites": [["Zr", "1a", 0, 0, 0], ["Mn", "1c", 0.5, 0.5, 0], ["Ru", "2e", 0, 0.5, 0.5]], "relaxed_in": "r²SCAN", "starting_structure": "a calculated one from the Alexandria database"}, "ground_state": {"method": "r²SCAN", "program": "dft", "energy_above_hull_meV_per_atom": 14, "magnetic_order": "ferromagnetic"}, "notes_on_the_results": {"notes": ["The plasma frequency is 4.76 eV in the ab plane and 5.23 along c, with a root mean square of 4.92.", "The resistivity times λ is 13.2 × 10⁻¹⁶ Ω m² in the ab plane and 11.4 along c, with a harmonic mean of 12.6.", "The mean plasma frequency is 3.41 eV for the majority spin and 3.54 eV for the minority spin, which add in squares. In these sums the two spins have 0.35 and 0.12 states per eV and atom, with root-mean-square velocities of 4.44 and 7.83 × 10⁵ m/s. With one relaxation time, the current's spin polarisation is 4%, in favour of the minority spin."]}, "run_times": {"this_property": ["r²SCAN single point with band energies, 3 runs (4 atoms, 3,328 k-points, spin-polarised): from 11 s (bands at 125 k-points) to 38 s (bands at 320 k-points) on 16 vCPUs (Intel Xeon), summing to 67 s.", "BoltzTraP2, band interpolation and Boltzmann transport, 2 runs (4 atoms, 12 bands): 18 s (305 irreducible k-points) and 23 s (125 irreducible k-points) on 4 vCPUs (AMD EPYC).", "Together these used 21 vCPU-minutes."]}}